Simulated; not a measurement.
{"kind": "a ferroelectric domain wall in a random alloy", "material": "Al₀.₈₃₃Gd₀.₁₆₇N", "phase": "wurtzite (P6₃mc), whose non-polar parent has flat hexagonal layers. That phase is assumed, and needn't be the stable one, nor switch in practice", "condition": "on its own relaxed lattice", "wall": "180° wall on (11-20), the armchair inversion boundary", "method": "Plane-wave PAW DFT at 0 K, with no applied field and no zero-point energy, in the DFT code, whose builds are named with the runs below. The main method is r²SCAN+rVV10, on whose forces the structures were relaxed. The periodic cell has 240 sites and two walls, and is 24 Å long. It holds one random arrangement (number 1), with the guests spread evenly over the planes, and its lattice is the single domain's, relaxed in the host's shape. The wall's energy is the mean of four walls, from two cells in which the domains have changed places, so that the alloy's local preference for either domain cancels. One wall was then put at four places, 1.6 Å apart, which climbing elastic bands join, with the wall held flat, so that all the rows of atoms in one plane reverse together. A wall that moves row by row meets lower barriers. The learned potential PET-MAD proposed starts and steps. It relaxed 6 shaken copies of each single domain, 11 of each place of the wall and several starting paths for each band, and DFT tried the lowest. A copy of a single domain in which a row had reversed wasn't counted, though in a rich alloy one can be lower. The values in r²SCAN, PBEsol, LDA and HSE06 are single points on the main method's structures, stretched as each one's lattice of the pure host is, which tend to agree better than separate relaxations would. In a rich alloy the pure host's stretch leaves the other methods under stress. The DFT code's energies are on a shifted 2×2×1 k-mesh, at a cutoff of 540 eV (510 in HSE06). Its search for lower electronic states was on for each of those points, which were closed shells, without spin. Gd's 4f shell is held in the core, as in a 3+ ion.", "numerical_checks": "One arrangement in a small cell is only a sample. Along one series of AlScN the wall's energy strayed from a smooth trend by up to about 20%. Barriers hold only for the cell that is named, since in AlN eight lone defects' effects on one changed by 100% of their mean size, on average, in a cell of twice the area.", "series": ["The 180° wall on (11-20), the armchair inversion boundary, in AlN alloyed with Gd, in arrangement 1, changing the share of its Al that is replaced", "The 180° wall on (11-20), the armchair inversion boundary, in AlN with about 17% of its Al replaced, in arrangement 1, changing the guests"], "lab_check": "No measured barrier or binding energy was found, nor any directly measured wall energy, so those are unchecked. The main method met five of six marks on walls' structure and gap, which were set beforehand. At GaN's (10-10) wall one domain's Ga layers lie 7.5 pm along c from the other's N layers, against a measured 8 ± 1 (7% less), and the wall expands by 4.7 pm, against 0 ± 4, which is the miss (1.7% of the planes' spacing; Labat et al., doi:10.1021/acsnano.5b03857). That plane is lower than (11-20), as is seen. The gap there is unchanged within 0.4%, where luminescence suggests a fall of 0.55% (arXiv:1607.04036). That met its mark only barely, so small changes of a gap shouldn't be trusted. In GaN with 31% Sc, the steps between facing columns are 2% larger for the metals, and 15% smaller for N, than those imaged in a film that its authors modelled at that share (arXiv:2312.08645).", "doubts": ["Some of these results are doubtful; see the notes after them."], "wall_energy_mJ_per_m2": {"r²SCAN+rVV10": 253, "r²SCAN": 242, "PBEsol": 239, "LDA": 253, "HSE06": 239}, "mean_barrier_of_the_three_steps_in_both_directions_mJ_per_m2": {"r²SCAN+rVV10": 245, "r²SCAN": 244, "PBEsol": 221, "LDA": 233, "HSE06": 242}, "agreement": "The methods agree on the sign of the wall's energy, and span 6% of the largest value. The methods agree on the sign of the mean barrier to one step of the wall, and span 10% of the largest value.", "frame": "The wall lies in the xy plane, with the domain A above it and B below, and a step moves it upwards, so that B grows. From the non-polar parent, A's cations are shifted against its anions towards +x, and B's towards −x, and at a 90° wall both towards +z as well. A row is a line of atoms along x.", "steps": [{"band": 1, "cations_in_the_rows_that_reverse": {"Al": 7, "Gd": 1}, "barrier_upwards_and_downwards_eV": {"r²SCAN+rVV10": [1.818, 1.684], "r²SCAN": [1.809, 1.677], "PBEsol": [1.668, 1.534], "LDA": [1.725, 1.589], "HSE06": [1.781, 1.651]}}, {"band": 2, "cations_in_the_rows_that_reverse": {"Al": 6, "Gd": 2}, "barrier_upwards_and_downwards_eV": {"r²SCAN+rVV10": [1.437, 1.262], "r²SCAN": [1.419, 1.253], "PBEsol": [1.313, 1.131], "LDA": [1.37, 1.174], "HSE06": [1.43, 1.228]}}, {"band": 3, "cations_in_the_rows_that_reverse": {"Al": 7, "Gd": 1}, "barrier_upwards_and_downwards_eV": {"r²SCAN+rVV10": [1.752, 2.502], "r²SCAN": [1.772, 2.513], "PBEsol": [1.585, 2.273], "LDA": [1.633, 2.346], "HSE06": [1.744, 2.507]}}], "in_r²SCAN+rVV10": {"lattice_Å": {"a": 3.229, "c": 5.103}, "shift_between_the_domains_as_a_share_of_the_pure_host's": 0.992, "wall's_area_in_the_cell_Å2": 114.2, "pure_host's_wall_energy_mJ_per_m2": 299, "bonds_and_charges": {"about": "An ion's neighbours are the counter-ions within 1.27 times the mean of its three shortest bonds.", "in_a_single_domain": {"Al": {"ions_by_number_of_neighbours": {"4": 100}, "shortest_mean_longest_bond_Å": [1.818, 1.915, 2.1], "least_and_most_Bader_charge": [2.47, 2.5]}, "N": {"least_and_most_Bader_charge": [-2.5, -1.92]}, "Gd": {"ions_by_number_of_neighbours": {"4": 17, "5": 3}, "shortest_mean_longest_bond_Å": [2.134, 2.244, 2.785], "least_and_most_Bader_charge": [1.8, 1.9]}}, "within_2.9_Å_of_the_walls": {"Al": {"ions_by_number_of_neighbours": {"4": 52, "5": 2}, "shortest_mean_longest_bond_Å": [1.811, 1.912, 2.403], "least_and_most_Bader_charge": [2.47, 2.51]}, "N": {"least_and_most_Bader_charge": [-2.51, -1.93]}, "Gd": {"ions_by_number_of_neighbours": {"4": 8, "5": 2}, "shortest_mean_longest_bond_Å": [2.152, 2.249, 2.746], "least_and_most_Bader_charge": [1.79, 1.9]}}}}, "gap_on_the_k-mesh,_which_misses_Γ,_in_a_single_domain_and_with_the_walls_eV": {"r²SCAN+rVV10": [3.86, 3.61], "HSE06": [4.66, 4.39]}, "structure_in_r²SCAN+rVV10": {"about": "The atoms within 2.9 Å of the plane where the domains were joined, in Å.", "cell": [[10.206, 0.0, 0.0], [0.0, 11.187, 0.0], [-0.097, 2.975, 24.252]], "atoms": ["Al -0.238 4.591 -2.501", "Al 2.186 6.462 -2.365", "N 0.285 6.441 -2.416", "N 2.688 4.571 -2.433", "Al -0.294 10.160 -2.434", "Al 2.153 0.813 -2.477", "N 0.288 0.798 -2.550", "N 2.686 10.218 -2.405", "Gd 5.002 4.544 -2.406", "Al 7.524 6.468 -2.362", "N 5.668 6.576 -2.109", "N 8.018 4.620 -2.540", "Gd 4.948 10.188 -2.600", "Al 7.577 0.924 -2.578", "N 5.723 1.031 -2.724", "N 7.960 10.163 -2.390", "Al -0.003 1.806 -0.933", "Al 2.077 3.704 -0.819", "N 0.205 3.704 -0.877", "N 2.397 1.798 -0.822", "Al -0.167 7.428 -0.863", "Al 2.220 9.199 -0.893", "N 0.301 9.242 -0.910", "N 2.748 7.378 -0.830", "Gd 4.722 1.834 -0.951", "Al 7.754 3.664 -0.876", "N 5.873 3.621 -0.617", "N 8.253 1.895 -1.141", "Al 4.709 7.424 -0.743", "Al 7.361 9.097 -0.844", "N 5.446 9.082 -0.761", "N 8.144 7.387 -0.863", "Al 0.415 10.089 0.769", "Al 2.664 0.732 0.831", "N 0.120 0.820 0.864", "N 2.314 10.056 0.800", "Al 0.168 4.597 0.840", "Al 2.789 6.443 0.867", "N -0.009 6.484 0.810", "N 2.266 4.596 0.849", "Al 5.438 10.023 0.831", "Gd 8.041 0.847 0.777", "N 4.671 0.510 0.744", "N 7.342 9.985 0.800", "Gd 5.805 4.854 1.149", "Al 8.299 6.487 0.778", "N 4.640 6.685 0.928", "N 8.139 4.573 0.847", "Al 0.476 7.342 2.400", "Al 2.967 9.252 2.370", "N -0.359 9.026 2.117", "N 2.362 7.407 2.505", "Al 0.498 1.845 2.492", "Al 2.826 3.694 2.441", "N -0.061 3.657 2.521", "N 2.438 1.783 2.481", "Al 5.373 7.474 2.414", "Al 7.973 9.115 2.256", "N 4.892 9.276 2.479", "N 7.272 7.348 2.113", "Gd 5.266 1.683 2.550", "Al 8.256 3.597 2.549", "N 4.659 3.758 2.658", "N 7.507 1.905 2.632"]}, "notes_on_the_results": {"doubts": ["Band 2 didn't fully converge, and the largest force at its top is 0.02 eV/Å."]}, "run_times": ["r²SCAN+rVV10 relaxation of the unit cell, with starts or steps proposed by the learned potential PET-MAD, and its Berry phases (4 atoms): 26 s on 8 vCPUs (AMD EPYC).", "r²SCAN+rVV10 relaxations and elastic bands of a clean wall in the DFT code, with starts or steps proposed by the learned potential PET-MAD (60 atoms): 322 s on 8 vCPUs (AMD EPYC).", "r²SCAN+rVV10 single points, with a search for lower electronic states (60 atoms): 61 s on 8 vCPUs (AMD EPYC).", "r²SCAN+rVV10 relaxations of the alloy's two single domains, in the DFT code, with starts or steps proposed by the learned potential PET-MAD (240 atoms): 862 s on 16 vCPUs (Intel Xeon).", "r²SCAN+rVV10 relaxations of the alloy with the wall at one place, in the DFT code, with starts or steps proposed by the learned potential PET-MAD, 5 runs (240 atoms): 290 to 552 s each on 16 vCPUs (AMD EPYC 9755, Intel Xeon, Intel Xeon 6975P-C).", "r²SCAN+rVV10 elastic bands of one step of the wall, in the DFT code, with starts or steps proposed by the learned potential PET-MAD, 3 runs (240 atoms): 3,029 to 9,642 s each on 16 vCPUs (Intel Xeon).", "r²SCAN+rVV10 single points, with a search for lower electronic states (240 atoms): 1,035 s on 16 vCPUs (AMD EPYC).", "r²SCAN relaxation of the unit cell, with starts or steps proposed by the learned potential PET-MAD, and its Berry phases (4 atoms): 22 s on 8 vCPUs (AMD EPYC).", "r²SCAN single points, with a search for lower electronic states (240 atoms): 3,512 s on 16 vCPUs (Intel Xeon).", "PBEsol relaxation of the unit cell, with starts or steps proposed by the learned potential PET-MAD, and its Berry phases (4 atoms): 20 s on 8 vCPUs (AMD EPYC).", "PBEsol single points, with a search for lower electronic states (240 atoms): 1,152 s on 16 vCPUs (Intel Xeon).", "LDA relaxation of the unit cell, with starts or steps proposed by the learned potential PET-MAD, and its Berry phases (4 atoms): 17 s on 8 vCPUs (AMD EPYC).", "LDA single points, with a search for lower electronic states (240 atoms): 1,373 s on 16 vCPUs (Intel Xeon).", "HSE06 relaxation of the unit cell, with starts or steps proposed by the learned potential PET-MAD (4 atoms): 19 s on 8 vCPUs (AMD EPYC).", "HSE06 single points, with a search for lower electronic states (240 atoms): 191 s on one H100."]}